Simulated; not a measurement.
{"title": "On fluorinated bixbyite In₂O₃(111), with 3.4 F per nm², one In atom takes 1 CH₃COO in exchange for the surface's halide", "sort": "ligand exchange", "process": "A model of a step in thermal atomic layer etching. Materials and reagents are varied systematically, so this pair needn't be a known or workable etch.", "surface": "fluorinated bixbyite In₂O₃(111), with 3.4 F per nm². The reacting atom is one of the top In atoms, chosen for its bonds to F. It starts with 3 O and 3 F as neighbours, of which no F is terminal.", "notation": "Each energy is that of its equation's right side less the left, so it's negative where energy is released. What isn't in square brackets is a gas.", "series": [{"series": "On fluorides and fluorinated surfaces, a metal atom takes 1 CH₃COO in exchange for the surface's halide", "what_changes": "the surface", "here": "fluorinated bixbyite In₂O₃(111), with 3.4 F per nm²"}, {"series": "On fluorinated bixbyite In₂O₃(111), with 3.4 F per nm², one In atom takes 1 of an anionic ligand in exchange for the surface's halide", "what_changes": "the ligand", "here": "CH₃COO"}, {"series": "On fluorinated bixbyite In₂O₃(111), with 3.4 F per nm², one In atom takes one CH₃COO after another", "what_changes": "their number", "here": 1}], "method": {"slab": "The slab was cut from the bulk crystal, with 3 trilayers, of which the lowest is held. Some of the top layer's O were each exchanged for two F, at places that were sought with the learned potential PET-MAD and ranked in r²SCAN+rVV10. Its back has the same ending, which is held too. For this record DFT relaxed all but the 43 held atoms of the slab's 126 (In₄₈O₆₆F₁₂), in a periodic cell of 14.32 by 14.32 Å at 120° (1.78 nm²) that is 27.5 Å high.", "dft": "Plane-wave PAW DFT in our DFT code, with a cutoff of 570 eV (around which the plane waves fade out), a 2×2 mesh of k-points shifted from Γ by 0.5 and 0.5 of a step, Gaussian smearing of 0.02 eV and a dipole correction. Each gas is one molecule in a box, at the same cutoff. Structures were converged on r²SCAN+rVV10's own forces, to 0.03 eV/Å unless a doubt says otherwise, by our optimiser, in which a learned potential only chooses the next point. Each energy is then a single point with a search for lower electronic states, magnetic ones included. The values in HSE06-D3(BJ), rev-vdW-DF2, RPBE and ωB97M-V are such single points on r²SCAN+rVV10's structures, and not those methods' own minima or saddles. RPBE has no dispersion term, so can put a state that dispersion binds, as it does a large adsorbed molecule, far too high.", "search": "Each changed surface was searched with the potential PET-MAD-S 1.6, learned from r²SCAN without spin, with D3(BJ) added, in 144 to 576 relaxations from random starts, short hot dynamics, ligands placed anew and hops of anions. Only forms in which every ligand is whole and bonded to the reacting atom, and no other metal atom has moved by over 1.6 Å, were counted. Those counts include a deeper search, from new starts and with more moves of anions, for the surface without its In atom and 3 F. The vacancy was also searched without the limit on moves, which gained 0.1 eV at most. Molecules' shapes and spins were searched with the learned potential OrbMol-v2. DFT relaxed the lowest one or few of each, and its own lowest is given. A lower form may exist."}, "known_errors": ["This sort missed our check against the temperatures at which chlorosilanes and TiCl₄ begin to etch fluoride powders, which tests only an order. Over 17 cases, the energy of an atom's whole removal from one flat face in r²SCAN+rVV10 put 28 of 38 like pairs (74%) in the measured order, where the mark was 75% and chance gives 50%. Those cases rest on seven slabs, and no other ligand or sort of surface was tested.", "A search with twice the effort and another seed led DFT to a form of one of the changed surfaces over 0.1 eV lower in 11 of 46 repeated cases (by up to 1.33 eV). Those repeats were made without any deeper search. On halides, slabs with 1.5 to 2.1 times the atoms changed 12 cases' energies by 0.076 eV on average (2.1% of their mean size), and by at most 0.22. VASP, on the same structures and where it found the same total moments, changed 26 cases' energies by 0.035 eV on average (1.3% of their mean size), and by at most 0.18. A finer k-mesh changed 24 cases' energies by 0.007 eV on average (0.2% of their mean size), and by at most 0.08.", "With two or more ligands on the atom, one search alone can miss a far lower form. ", "Molecules and crystals passed our check of the changes between like cases, against measured or tabulated enthalpies, which include the vibrations that these energies lack. r²SCAN+rVV10's mean errors, with their shares of the enthalpies' mean size, were 0.17 eV (5%) for 19 sublimations of halides, 0.10 eV (9%) for 13 gaseous dimers and adducts, 0.31 eV (33%) for 9 gas reactions that each exchange two to four F for Cl (half of it from InF₃ alone) and 0.33 eV (35%) for 4 reactions that form gaseous acetylacetonates. In the first two groups its values mostly lie above the enthalpies. On r²SCAN+rVV10's structures the four shares were 4, 8, 50 and 52% in HSE06-D3(BJ); 11, 10, 39 and 46% in rev-vdW-DF2; 43, 42, 41 and 53% in RPBE; 4, 5, 35 and 24% in ωB97M-V.", "Energies are electronic ones, extrapolated to no smearing, with no zero-point, thermal or entropy terms and no spin–orbit coupling. They hold for this slab and coverage, and the slab's size wasn't varied for this case.", "These are differences between minima. No barrier was calculated, nor any decomposition of the ligands, and each gas is the one written molecule, though some would condense or form larger ones."], "values": [{"quantity": "energy to take up the last ligand from its acid", "definition": "[the starting surface] + CH₃COOH → [the surface with 1 CH₃COO on its In atom and 1 F fewer] + HF", "eV": {"r²SCAN+rVV10": -0.18, "HSE06-D3(BJ)": -0.26, "rev-vdW-DF2": -0.07, "RPBE": 0.42, "ωB97M-V": -0.25}, "agreement": "The 4 methods with dispersion agree on the sign, and span 0.19 eV, or 106% of r²SCAN+rVV10's value. RPBE, without dispersion, has the opposite sign to r²SCAN+rVV10."}, {"quantity": "energy for the atom to leave with its ligands", "definition": "[the surface with 1 CH₃COO on its In atom and 1 F fewer] → [the surface without its In atom and 3 F] + InF₂(CH₃COO)", "eV": {"r²SCAN+rVV10": 6.13, "HSE06-D3(BJ)": 5.76, "rev-vdW-DF2": 4.99, "RPBE": 2.97, "ωB97M-V": 6.25}, "agreement": "The 4 methods with dispersion agree on the sign, and span 1.26 eV, or 21% of r²SCAN+rVV10's value. RPBE, without dispersion, has the same sign as r²SCAN+rVV10."}, {"quantity": "energy for the atom to leave as its plain halide", "definition": "[the starting surface] → [the surface without its In atom and 3 F] + InF₃", "eV": {"r²SCAN+rVV10": 6.65, "HSE06-D3(BJ)": 6.17, "rev-vdW-DF2": 5.54, "RPBE": 3.88, "ωB97M-V": 6.68}, "agreement": "The 4 methods with dispersion agree on the sign, and span 1.14 eV, or 17% of r²SCAN+rVV10's value. RPBE, without dispersion, has the same sign as r²SCAN+rVV10."}, {"quantity": "energy of the whole removal from this site", "definition": "[the starting surface] + CH₃COOH → [the surface without its In atom and 3 F] + InF₂(CH₃COO) + HF", "eV": {"r²SCAN+rVV10": 5.94, "HSE06-D3(BJ)": 5.49, "rev-vdW-DF2": 4.92, "RPBE": 3.4, "ωB97M-V": 5.99}, "agreement": "The 4 methods with dispersion agree on the sign, and span 1.07 eV, or 18% of r²SCAN+rVV10's value. RPBE, without dispersion, has the same sign as r²SCAN+rVV10."}], "notes": ["In the search for the surface with 1 CH₃COO on its In atom and 1 F fewer, the learned potential met a form 0.36 eV below its own lowest, in which a ligand was no longer bonded to the reacting atom, and which DFT didn't calculate. That form was passed over, so the state may be metastable."], "states": {"about": "All of these are r²SCAN+rVV10's, unless a key names another method. An atom's number is its place in the cell, and a bonded neighbour is any atom within about 1.3 times the sum of the covalent radii. A slab's gap and edges are those of the whole thin slab at its k-points, surface states and underside included, so they aren't the material's own. Those points omit Γ, so they can overstate even the slab's gap, and serve only to compare states. Where a molecule has no bound empty level, its LUMO is a state of its box. The dipole is the whole cell's, and is positive where its positive end is on top. Numbers differ from state to state. Positions are those of the reacting atom, its ligands and their bonded neighbours, or of the atoms around a vacancy, with the vacuum along +z.", "each": [{"state": "the starting surface", "formula": "In₄₈O₆₆F₁₂", "bonded_neighbours_Å": {"In102": "O85 2.11, O86 2.11, O84 2.11, F122 2.22, F123 2.22, F121 2.22"}, "bonds_that_tie_it_to_the_surface_Å": {"In102": [2.11, 2.11, 2.11, 2.22, 2.22, 2.22]}, "bader_charges_e": {"In102": 2.03}, "gap_eV": {"r²SCAN+rVV10": 1.99, "HSE06-D3(BJ)": 2.96}, "band_edges_from_the_vacuum_eV": {"r²SCAN+rVV10": {"highest_filled": -7.25, "lowest_empty": -5.26}, "HSE06-D3(BJ)": {"highest_filled": -7.94, "lowest_empty": -4.98}}, "dipole_e_Å": 0.04, "positions_Å": "O84 15.99 0.97 12.30; O85 14.33 -1.93 12.30; O86 12.65 0.96 12.30; In102 14.32 0.00 13.16; F121 14.38 1.89 14.32; F122 12.66 -0.89 14.32; F123 15.92 -0.99 14.32"}, {"state": "the surface with 1 CH₃COO on its In atom and 1 F fewer", "formula": "In₄₈C₂H₃O₆₈F₁₁", "other_starts_relaxed_by_dft_lie_higher_by_eV": [0.15, 0.15, 0.16], "bonded_neighbours_Å": {"In102": "O86 2.09, O85 2.11, O84 2.11, O126 2.24, F122 2.23, F121 2.25"}, "bonds_that_tie_it_to_the_surface_Å": {"In102": [2.09, 2.11, 2.11, 2.23, 2.25]}, "ligands'_bonds_to_metal_atoms_Å": ["CH₃COO: O126–In99 2.39, O126–In102 2.24, O129–In110 2.19"], "rise_from_its_starting_place_Å": -0.04, "bader_charges_e": {"In102": 2.0, "O126": -1.31, "O129": -1.22, "sum over the ligands": -0.67}, "gap_eV": {"r²SCAN+rVV10": 2.0, "HSE06-D3(BJ)": 2.97}, "band_edges_from_the_vacuum_eV": {"r²SCAN+rVV10": {"highest_filled": -6.84, "lowest_empty": -4.84}, "HSE06-D3(BJ)": {"highest_filled": -7.54, "lowest_empty": -4.57}}, "dipole_e_Å": 0.43, "positions_Å": "O84 15.98 1.01 12.26; O85 14.36 -1.93 12.38; O86 12.63 0.96 12.27; In99 17.83 -0.02 13.09; In102 14.31 0.04 13.12; In110 15.91 -3.21 13.54; F121 14.30 1.97 14.29; F122 12.67 -0.84 14.35; O126 15.98 -0.38 14.55; C127 15.95 -1.11 15.62; C128 16.02 -0.41 16.94; O129 15.87 -2.35 15.56; H130 16.91 0.23 16.94; H131 16.04 -1.11 17.76; H132 15.16 0.26 17.02"}, {"state": "CH₃COOH", "formula": "C₂H₄O₂", "bonded_neighbours_Å": {"H1": "O2 0.97"}, "bader_charges_e": {"H1": 0.59, "O5": -1.23}}, {"state": "HF", "formula": "HF", "bonded_neighbours_Å": {"H1": "F2 0.92"}, "bader_charges_e": {"H1": 0.72, "F2": -0.72}}, {"state": "the surface without its In atom and 3 F", "formula": "In₄₇O₆₆F₉", "other_starts_relaxed_by_dft_lie_higher_by_eV": [0.38, 0.4, 0.47], "bonded_neighbours_Å": {"O86": "In110 2.06, In61 2.08, In100 2.13", "O85": "In109 2.06, In59 2.08, In101 2.13", "O84": "In108 2.06, In60 2.08, In99 2.13", "F120": "In110 2.12, In101 2.21", "F121": "In109 2.12, In99 2.21", "In110": "O86 2.06, O92 2.15, O89 2.15, O117 2.16, F120 2.12", "In109": "O85 2.06, O91 2.15, O88 2.15, O119 2.16, F121 2.12", "In108": "O84 2.06, O90 2.15, O87 2.15, O118 2.16, F122 2.12"}, "gap_eV": {"r²SCAN+rVV10": 1.71, "HSE06-D3(BJ)": 2.71}, "dipole_e_Å": 0.43, "positions_Å": "O84 16.06 0.93 12.23; O85 14.26 -1.97 12.23; O86 12.65 1.04 12.23; In108 16.14 2.71 13.27; In109 15.75 -2.93 13.27; In110 11.07 0.22 13.27; F120 12.13 -1.15 14.48; F121 16.41 -1.32 14.48"}, {"state": "InF₂(CH₃COO)", "formula": "InC₂H₃O₂F₂", "bonded_neighbours_Å": {"In1": "F2 1.93, F3 1.93, O4 2.17, O7 2.17, C5 2.51"}, "bader_charges_e": {"In1": 2.01, "F2": -0.7, "F3": -0.7, "O4": -1.21, "O7": -1.21}, "homo_lumo_gap_eV": {"r²SCAN+rVV10": 5.22, "HSE06-D3(BJ)": 6.44}, "positions_Å": "In1 8.82 10.77 8.00; F2 9.03 11.71 9.67; F3 9.21 11.67 6.33; O4 7.21 9.33 7.94; C5 8.06 8.38 7.99; C6 7.60 6.96 7.96; O7 9.30 8.65 8.05; H8 8.38 6.29 8.30; H9 7.34 6.71 6.92; H10 6.70 6.85 8.55"}, {"state": "InF₃", "formula": "InF₃", "bonded_neighbours_Å": {"In1": "F4 1.92, F3 1.92, F2 1.92"}, "bader_charges_e": {"In1": 2.05, "F4": -0.68}}]}, "run_times": ["r²SCAN+rVV10 relaxation in our DFT code, with the learned potential PET-MAD choosing the steps, 13 runs (122 to 132 atoms): 87 to 730 s each on 16 vCPUs (AMD EPYC, Intel Xeon).", "r²SCAN+rVV10 single point in our DFT code, with a search for lower electronic states, 13 runs (122 to 132 atoms): 194 to 570 s each on 16 vCPUs (AMD EPYC, Intel Xeon, Intel Xeon 6975P-C).", "search for low forms with the learned potential PET-MAD and D3(BJ), 5 runs (122 to 132 atoms): 1,326 to 3,901 s each on 16 vCPUs (AMD EPYC, Intel Xeon).", "search for low forms with the learned potential PET-MAD and D3(BJ) (126 atoms): 1,986 s on 32 vCPUs (AMD EPYC).", "rev-vdW-DF2 single point in our DFT code, with a search for lower electronic states, 4 runs (122 to 132 atoms): 163 to 273 s each on 16 vCPUs (AMD EPYC, Intel Xeon 6975P-C).", "RPBE single point in our DFT code, with a search for lower electronic states, 4 runs (122 to 132 atoms): 143 to 294 s each on 16 vCPUs (AMD EPYC, Intel Xeon 6975P-C).", "HSE06-D3(BJ) single point in our DFT code, with a search for lower electronic states, 2 runs (122 to 126 atoms): 30 to 31 s each on one H200.", "ωB97M-V single point in our DFT code, with a search for lower electronic states, 2 runs (122 to 126 atoms): 99 to 112 s each on one H200.", "HSE06-D3(BJ) single point in our DFT code, with a search for lower electronic states, 2 runs (122 to 132 atoms): 34 to 41 s each on one H100.", "ωB97M-V single point in our DFT code, with a search for lower electronic states, 2 runs (122 to 132 atoms): 114 to 119 s each on one H100.", "search for a molecule's low forms with the learned potential OrbMol-v2, 4 runs (2 to 10 atoms): 14 to 22 s each on 8 vCPUs (AMD EPYC, Intel Xeon).", "r²SCAN+rVV10 relaxation of a molecule in our DFT code, with the learned potential OrbMol-v2 choosing the steps, 4 runs (2 to 10 atoms): 12 to 29 s each on 16 vCPUs (AMD EPYC).", "r²SCAN+rVV10 single point of a molecule in our DFT code, with a search for lower electronic states, 4 runs (2 to 10 atoms): 32 to 225 s each on 8 vCPUs (AMD EPYC, Intel Xeon).", "rev-vdW-DF2 single point of a molecule in our DFT code, with a search for lower electronic states, 4 runs (2 to 10 atoms): 18 to 132 s each on 8 vCPUs (AMD EPYC, Intel Xeon).", "RPBE single point of a molecule in our DFT code, with a search for lower electronic states, 4 runs (2 to 10 atoms): 9 to 77 s each on 8 vCPUs (AMD EPYC, Intel Xeon).", "HSE06-D3(BJ) single point of a molecule in our DFT code, with a search for lower electronic states, 3 runs (2 to 8 atoms): 19 to 28 s each on 8 vCPUs (AMD EPYC).", "ωB97M-V single point of a molecule in our DFT code, with a search for lower electronic states, 3 runs (2 to 8 atoms): 58 to 117 s each on 8 vCPUs (AMD EPYC).", "HSE06-D3(BJ) single point of a molecule in our DFT code, with a search for lower electronic states (10 atoms): 11 s on one H100.", "ωB97M-V single point of a molecule in our DFT code, with a search for lower electronic states (10 atoms): 17 s on one H100."]}